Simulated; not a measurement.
{"formula": "Pb2Tb2O7", "space_group": "Fd-3m", "property": "refractive index and optical absorption", "method": {"name": "r²SCAN by independent particles, moved to HSE06's gap, without excitons, local fields, phonons or spin–orbit coupling", "program": "our DFT code", "known_error": "We have no test with 4f electrons held in the core, and in our tests on 54 other crystals with direct gaps over 1.2 eV, it missed the refractive index measured below the gap by 3% on average."}, "notes": ["If p, d or f levels of Pb form a band edge, spin–orbit coupling mixes them, which can brighten a weak or forbidden transition, though not one that parity forbids. The 4f electrons of Tb are held in the core, so every transition from or to them is missing, and the real crystal can absorb light below these onsets.", "The onsets share the error of HSE06's gap. In our tests on six semiconductors with 4f electrons in the core, HSE06's gap was narrower than the measured one, mostly an edge of absorption, by 0.35 eV on average and by up to 0.6.", "The remaining notes are on the crystal's structure and ground state.", "Tb is calculated as trivalent, with its 4f electrons held in the core, so their moment and levels are left out. Its PAW file is pslibrary's, regenerated with an added f projector that was set by agreement with VASP.", "Tb's filled 4f level can really lie above the anions' bands, and narrow the gap greatly.", "The gap in r²SCAN is typically 20 to 30% too narrow, by our tests.", "The ground state's values with spin–orbit coupling are our DFT code's without it, plus the changes that VASP finds in r²SCAN, since our DFT code can't add it with our PAW files that hold 4f electrons in the core."], "caution": "Some of these results are doubtful; see the notes after them.", "structure": {"origin_choice": 2, "cell": {"a": 10.683}, "sites": [["Pb", "16c", 0, 0, 0], ["Tb", "16d", 0.5, 0.5, 0.5], ["O", "8b", 0.375, 0.375, 0.375], ["O", "48f", 0.3473, 0.125, 0.125]], "relaxed_in": "r²SCAN", "starting_structure": "a calculated one from the Materials Project"}, "values": {"refractive_index_at_long_wavelengths": 2.17, "electronic_permittivity": 4.69, "refractive_index_at_589_nm": 2.26, "abbe_number": null, "onset_of_direct_absorption_at_1_per_μm_eV": 3.0, "onset_above_band_gap_eV": 0.71, "onset_of_direct_absorption_at_10_per_μm_eV": 3.52, "direct_absorption_at_589_nm_per_μm": 0, "efficiency_of_an_ideal_solar_cell_0.5_μm_thick_by_direct_absorption_percent": 3.5}, "ground_state": {"method": "r²SCAN", "program": "our DFT code", "energy_above_hull_meV_per_atom": 0, "magnetic_order_without_4f_moments": "none"}, "notes_on_the_results": {"notes": ["Every transition is moved up by 0.80 eV, which makes the least direct gap 2.29 eV, as in HSE06. That is also its band gap.", "The transition across r²SCAN's least direct gap, at Γ, is forbidden or nearly so: its Kane energy 2|p|²/m is under 0.01 eV. The first transition at that point whose mean Kane energy is 1 eV or more lies 0.73 eV higher.", "Direct absorption that is under 1 per μm, but can still matter in a thick piece, begins at the least direct gap of 2.29 eV.", "Up to 9 eV, the mean ε₂, smoothed by 0.1 eV, has peaks of 3.6 at 4.2 eV, 3.2 at 4.9 eV, 4.0 at 6.3 eV and 5.5 at 7.6 eV.", "The index rises by 0.0934 from 656 to 486 nm, for an Abbe number of 13.5, which doesn't count, since the crystal absorbs at or near those wavelengths.", "Sunlight (AM1.5G) offers 9.2 mA/cm² above the band gap of 2.29 eV, of which a film 500 nm thick on a mirror, with no reflection at its front, absorbs 2.0. With only the radiative loss of a perfect absorber with that gap, a film's efficiency would be 3.5%."]}, "run_times": {"this_property": ["Our DFT code, HSE06 single point (22 atoms, 4×4×4 k-mesh): 38 s on 16 vCPUs (AMD EPYC).", "Our DFT code, r²SCAN single point with independent-particle optics (22 atoms, 4×4×4 k-mesh, 178 bands, k·p interpolation between the k-points): 1.7 min on 4 vCPUs (Intel Xeon).", "Our DFT code, r²SCAN single point with independent-particle optics (22 atoms, 4×4×4 k-mesh, 1 k-point for the optics, 49 empty bands): 20 s on 4 vCPUs (Intel Xeon).", "Together these used 18 vCPU-minutes."]}}